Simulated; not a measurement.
{"formula": "Sr2BiVO6", "space_group": "Cmc2_1", "property": "lattice thermal conductivity", "of": {"temperature_K": 300}, "method": {"name": "the phonons' Boltzmann equation with three-phonon, four-phonon and isotope scattering, and wave-like tunnelling between branches, on forces from r²SCAN", "program": "The DFT code, phono3py 4.13 and FourPhonon 1.3, with our own scripts for the force constants", "known_error": "In our test of r²SCAN near 300 K on 44 crystals that are bonded in three dimensions, it lay typically 13% above single crystals' measured values and 50% above polycrystals', and one in ten was off by a factor of 2."}, "notes": ["The crystal is taken as perfectly ordered, and any mixing of its elements on one kind of site, as in a solid solution, would usually lower the conductivity, and greatly if their masses differ widely.", "The conductivity is a mean over directions, for the perfect lattice as it is at 0 K, whether or not that survives to this temperature.", "The force constants were fitted to the forces in 70 randomly displaced supercells, with Born charges found by perturbation theory with r²SCAN.", "The strongest bonds set the cubic forces' share, which says little of a loosely held atom.", "The carriers' medians are weighted by the heat that each mode carries, and that of the free path needn't be the product of the other two. These medians follow whichever modes still carry the heat, so more scattering can raise them.", "The carriers' speed along a direction is only its part that way, and the figures that name no direction are of the mean.", "Branches are counted from the lowest at each wavevector.", "The phonons' mesh has 270 wavevectors, and a listed mode's share of the heat is that of all its equivalent wavevectors together. The modes nearest Γ also stand for the longer waves that the mesh misses, so their shares, and those of the lowest frequencies, depend on the mesh.", "Tunnelling between branches is in the conductivity, and is left out of the shares of the heat and of the medians.", "Wavevectors q are in the reciprocal axes of the conventional cell. After ≡ comes the shortest equivalent one.", "The vibrations are calculated without spin–orbit coupling, which can shift them with such heavy atoms.", "The remaining notes are on the crystal's structure and ground state.", "With spin–orbit coupling a gap in r²SCAN is usually too narrow, so it needn't be nearer the real one than the gap without."], "structure": {"cell": {"a": 9.411, "b": 12.299, "c": 5.716}, "sites": [["Sr", "8b", 0.1968, 0.1094, 0], ["Bi", "4a", 0, 0.4164, 0.0179], ["V", "4a", 0, 0.1846, 0.4513], ["O", "4a", 0, 0.0552, 0.336], ["O", "4a", 0, 0.1874, 0.7507], ["O", "8b", 0.1431, 0.4951, 0.7572], ["O", "8b", 0.1475, 0.2456, 0.3352]], "relaxed_in": "r²SCAN", "starting_structure": "a calculated one from the Open Quantum Materials Database"}, "values": {"conductivity_W_per_m_K": 1.7, "conductivity_by_axis_W_per_m_K": {"a": 1.6, "b": 0.81, "c": 2.6}, "isotopically_pure_conductivity_W_per_m_K": 1.7, "conductivity_in_100_nm_grains_W_per_m_K": 1.3, "conductivity_by_axis_within_one_100_nm_grain_W_per_m_K": {"a": 1.2, "b": 0.7, "c": 2.1}, "frequency_below_which_heat_is_carried_in_100_nm_grains_cm-1": {"50%": 49, "90%": 338}, "percent_of_heat_by_the_lowest_three_branches_in_100_nm_grains": 55, "lattice_thermal_diffusivity_mm2_per_s": 0.84, "isochoric_heat_capacity_MJ_per_m3_K": 2.0, "heat_carriers": {"median_free_path_nm": 14, "median_speed_km_per_s": 2.1, "median_lifetime_ps": 6.9, "percent_of_heat_capacity_that_carries_half_the_heat": 0.76}, "heat_carriers_along_the_best_direction": {"median_speed_km_per_s": 1.9, "median_lifetime_ps": 4.5, "percent_of_heat_capacity_that_carries_half_the_heat": 1.2}, "heat_carriers_along_the_worst_direction": {"median_speed_km_per_s": 1.4, "median_lifetime_ps": 5.6, "percent_of_heat_capacity_that_carries_half_the_heat": 0.28}, "frequency_below_which_heat_is_carried_cm-1": {"50%": 41, "90%": 316}, "percent_of_heat_by_frequency_cm-1": {"0 to 50": 61, "50 to 100": 13, "100 to 150": 5, "150 to 200": 4, "200 to 250": 1, "250 to 300": 4, "300 to 350": 5, "350 to 400": 2, "400 to 450": 2, "over 450": 3}, "percent_of_heat_by_branch": {"1": 12, "2": 28, "3": 25, "4": 2, "5": 2, "6": 2, "7 to 60": 29}, "modes_that_carry_the_most_heat": [{"branch": 3, "at": "q = (1/5, 0, 0)", "equivalent_wavevectors": 2, "frequency_cm-1": 34, "speed_km_per_s": 4.5, "lifetime_ps": 28, "percent_of_heat": 6.5}, {"branch": 3, "at": "q = (0, 0, 1/9)", "equivalent_wavevectors": 2, "frequency_cm-1": 33, "speed_km_per_s": 4.7, "lifetime_ps": 28, "percent_of_heat": 6.3}, {"branch": 3, "at": "q = (1/5, 0, 1/9)", "equivalent_wavevectors": 4, "frequency_cm-1": 42, "speed_km_per_s": 3.9, "lifetime_ps": 14, "percent_of_heat": 4.1}, {"branch": 2, "at": "q = (1/5, 0, 1/9)", "equivalent_wavevectors": 4, "frequency_cm-1": 25, "speed_km_per_s": 2.5, "lifetime_ps": 28, "percent_of_heat": 3.4}, {"branch": 2, "at": "q = (1/5, 0, 0)", "equivalent_wavevectors": 2, "frequency_cm-1": 15, "speed_km_per_s": 2.2, "lifetime_ps": 53, "percent_of_heat": 3.1}, {"branch": 2, "at": "q = (1/5, 1/3, 1/9)", "equivalent_wavevectors": 8, "frequency_cm-1": 30, "speed_km_per_s": 2.2, "lifetime_ps": 14, "percent_of_heat": 2.8}, {"branch": 2, "at": "q = (0, 0, 1/9)", "equivalent_wavevectors": 2, "frequency_cm-1": 13, "speed_km_per_s": 2.1, "lifetime_ps": 55, "percent_of_heat": 2.5}, {"branch": 1, "at": "q = (0, 0, 1/9)", "equivalent_wavevectors": 2, "frequency_cm-1": 13, "speed_km_per_s": 2.1, "lifetime_ps": 55, "percent_of_heat": 2.4}], "heat_capacity_weighted_anharmonic_linewidth_percent_of_frequency": 3.5, "cubic_forces_at_classical_thermal_displacements_percent_of_harmonic": 15, "four_phonon_percent_of_heat_carrying_phonons_scattering": 15, "tunnelling_percent_of_conductivity": 18}, "ground_state": {"method": "r²SCAN", "program": "dft", "energy_above_hull_meV_per_atom": 0, "magnetic_order": "none"}, "notes_on_the_results": {"notes": ["The conductivity would be 17% higher without four-phonon scattering, and 1% lower in the relaxation-time approximation.", "Our own correction for the longest sound waves, which phono3py's mesh samples poorly, gives 12% of the conductivity.", "The grains' walls are taken to scatter every phonon. The conductivity in grains includes 0.31 W/(m K) of tunnelling, which was calculated again with the walls' scattering added to the modes' widths. The values by axis within one grain include tunnelling.", "Tunnelling isn't calculated again for the mean values without four-phonon scattering and with one isotope of each element, but is held at 0.31 W/(m K).", "By the fitted force constants, the lowest optical mode at Γ is 65 cm⁻¹, with 50% of its kinetic energy on Bi and 36% on Sr; and the lowest mode of the waves that double the cell, at the zone-boundary point q = (1, 0, 0) ≡ (0, 1, 0), is 30 cm⁻¹, with 71% of its kinetic energy on Sr and 17% on O. Under 40 cm⁻¹ the fit can be off by tens of cm⁻¹, and can hide a weak instability. A mode can be low because its atoms are heavy, so these shares needn't show which atom is held most loosely.", "A separate calculation of its harmonic spectrum, by frozen waves, found no imaginary mode at its own wavevectors.", "The remaining notes are on the crystal's structure and ground state.", "Without spin–orbit coupling, a wide gap in r²SCAN of an oxide of Bi is typically within about 10% of the measured edge of absorption."]}, "run_times": {"this_property": ["Drawing of randomly displaced supercells: 2 s on 4 vCPUs (AMD EPYC).", "r²SCAN single point, 66 runs: from 10 s (60 atoms, 2×2×2 k-mesh) to 44 s (100 atoms, 2×2×2 k-mesh) on 16 vCPUs (AMD EPYC), summing to 19 min.", "r²SCAN single point, 8 runs: from 21 s (60 atoms, 3 k-points) to 29 s (80 atoms, 2 k-points) on 4 vCPUs (AMD EPYC), summing to 3.2 min.", "r²SCAN DFPT permittivity and Born charges with their ground state (20 atoms, 32 k-points, further k-points of its own for the field's response): 25 s on 16 vCPUs (AMD EPYC).", "phono3py and FourPhonon, phonon Boltzmann transport with three-phonon scattering and randomly sampled four-phonon processes, after a fit of force constants to given forces (20 atoms, 270 three-phonon q-points): 5.5 min on 16 vCPUs (AMD EPYC).", "Together these used 6.8 vCPU-hours."]}}